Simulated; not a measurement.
{"formula": "Mg2AgIn", "space_group": "I4/mmm", "property": "Bader charges", "method": {"name": "r²SCAN, with Bader's analysis of the density", "program": "our DFT code", "known_error": "In our tests on over 100 crystals, our DFT code's and VASP's mean charges of an element differed by 0.01 e in the median, and by about 0.3 e at most, in perchlorates, where our DFT code's match a calculation with all the electrons."}, "notes": ["A Bader charge is not an oxidation state: in a salt it's usually smaller, and in an alloy it also counts how the atoms share the space.", "Our own script averages the atoms' charges, and gives any maximum of the density on a bond between two like atoms of a non-metal or metalloid to those atoms.", "Electrons between the atoms, as in an electride, count as an atom's unless the density has a maximum there."], "caution": "The crystal's structure or ground state is in some doubt; see the notes after the results.", "values": {"mean_charges_e": {"Mg": 1.51, "Ag": -1.44, "In": -1.58}, "mean_basin_volumes_Å3": {"Mg": 7.0, "Ag": 30.9, "In": 35.9}}, "structure": {"cell": {"a": 4.49, "c": 8.022}, "sites": [["Mg", "4d", 0, 0.5, 0.25], ["Ag", "2a", 0, 0, 0], ["In", "2b", 0, 0, 0.5]], "relaxed_in": "r²SCAN", "starting_structure": "a calculated one from the Alexandria database"}, "ground_state": {"method": "r²SCAN", "program": "our DFT code", "energy_above_hull_meV_per_atom": 36, "magnetic_order": "none"}, "notes_on_the_results": {"notes": ["The remaining notes are on the crystal's structure and ground state.", "Another structure of this formula, one from Alexandria in space group P4/mmm, lies 20 meV per atom below the crystal."]}, "run_times": {"this_property": ["Our DFT code, r²SCAN single point with Bader charges (4 atoms, 2,400 k-points): 25 s on 4 vCPUs (Intel Xeon)."]}}